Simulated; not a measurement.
{"formula": "Ti2MoSb", "space_group": "P4/mmm", "property": "magnetic ground state among collinear orders", "method": {"name": "r²SCAN", "program": "dft", "known_error": "On metals with no moment on V to Ni or in an f shell in our tests, it told rightly whether a magnet has a net moment or is an antiferromagnet in 4 of 7, gave moments to 7 of 18 that have no magnetic order, and made weak magnets' moments several times too large. Its competing phases and elements may have used any of our builds. Put on one zero, their energies agreed within 0.13 meV per atom in nine of ten, but about one magnetic run in fifty ended in another state."}, "notes": ["The moments are spins alone, and a site's is that within a sphere whose radius is about 0.4 of its atom's shortest bond.", "The values with spin–orbit coupling rest on a further run, with no atom moved and the spins started along c. All the others leave it out."], "caution": "Some of these results are doubtful; see the notes after them.", "structure": {"cell": {"a": 3.441, "c": 5.83}, "sites": [["Ti", "2g", 0, 0, 0.2372], ["Mo", "1c", 0.5, 0.5, 0], ["Sb", "1d", 0.5, 0.5, 0.5]], "relaxed_in": "r²SCAN", "starting_structure": "a calculated one from the Alexandria database"}, "values": {"magnetic_order": "ferromagnetic", "kind_of_order_is_decided_in_this_method": false, "net_moment_μB_per_formula_unit": 0.3, "magnetisation_T": 0.05, "site_moments_μB": {"Ti": 0.12, "Mo": -0.04}, "spin_polarisation_at_fermi_level_percent": -19, "with_spin_orbit": {"net_spin_moment_μB_per_formula_unit": 0.33}, "without_it_on_the_same_k_points": {"net_spin_moment_μB_per_formula_unit": 0.33}, "list_of_orders": [{"order": "parallel spins", "energy_meV_per_magnetic_atom": -0.6}, {"order": "no moments", "energy_meV_per_magnetic_atom": 0}]}, "ground_state": {"method": "r²SCAN", "program": "dft", "energy_above_hull_meV_per_atom": 62}, "notes_on_the_results": {"notes": ["By their coarse meshes of k-points, the list's energies can be several meV off.", "The polarisation is averaged over about 0.1 eV, and is negative since it favours the minority spin.", "The magnetic order is undecided, since the lowest states are too close to rank with confidence. The values are for one of them. DFT often gives a metal weak moments that the real one lacks, so this one's may not be real.", "This is the lowest state found from eight collinear starts. The list's distances and energies, per Ti, are from rougher runs with fewer k-points, on the structure relaxed from parallel spins. With the two compared states relaxed and with the full k-points, the best other state lies 1.5 meV per Ti higher."]}}